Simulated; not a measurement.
{"formula": "Sr2YNpO6", "space_group": "P2_1/c", "property": "relaxed structure and formation energy", "method": {"name": "r²SCAN+U (U = 1 eV on Np)", "program": "dft", "known_error": "On 18 oxides and halides of Np and Pu in our tests, each left out of the fit of its elements' energies, it missed measured formation enthalpies by 0.04 eV per atom on average, but, partly against estimated enthalpies, it put some halides 0.05 to 0.27 too low."}, "notes": ["A learned potential took the relaxation's first steps, and DFT finished it. No distortion of lower symmetry was looked for, except any that an order of spins or orbitals brings, so the crystal may be unstable against one.", "The values with spin–orbit coupling rest on a further run, with no atom moved and the spins started along c. All the others leave it out.", "The hull is built from a list of measured and predicted phases of these elements, in the same method. Most of those were relaxed by a learned potential and then loosely by DFT, which in a few left the potential's cell as it was.", "The energies of the metals with a U, and of O₂, F₂ and Cl₂, each have a shift that is fitted to measured formation enthalpies.", "A label such as O1 counts that element's sites, in the structure's order.", "The formation energy is relative to fcc Sr (ferromagnetic in r²SCAN, unlike the real metal; the moments lower that metal by about 8 meV per Sr atom), hcp Y (ferromagnetic in r²SCAN, unlike the real metal; the moments lower that metal by about 40 meV per Y atom), Np's fitted energy and O₂'s fitted energy.", "Our list of phases has no other structure of this formula, so none was compared.", "The moments on neptunium are the spins alone, without the orbital moment, which opposes the spin and is usually as large or larger. The real moments on neptunium, and their order, may be quite different, or they may vanish.", "Neptunium has no stable isotope, so this crystal is radioactive.", "Its gap is called direct or indirect in the zone of the magnetic cell, which is twice as large as the crystal's primitive cell and folds its bands.", "The formation energy isn't corrected for spin–orbit coupling.", "In our tests on NpO₂ and PuO₂, the gap in r²SCAN+U was 0.9 to 1.4 eV too narrow (against the measured gaps in McCleskey et al., J. Appl. Phys. 113, 013515, 2013).", "With spin–orbit coupling a gap in r²SCAN+U is usually too narrow, so it needn't be nearer the real one than the gap without.", "r²SCAN+U can choose the wrong magnetic order, or give one to a crystal that really has none."], "caution": "Some of these results are doubtful; see the notes after them.", "structure": {"cell": {"a": 5.953, "b": 6.058, "c": 10.323, "beta": 124.96}, "sites": [["Sr", "4e", 0.2592, 0.044, 0.7493], ["Y", "2a", 0, 0, 0], ["Np", "2d", 0.5, 0, 0.5], ["O", "4e", 0.1567, 0.0374, 0.2566], ["O", "4e", 0.258, 0.6955, 0.0488], ["O", "4e", 0.3572, 0.2112, 0.0545]], "relaxed_in": "r²SCAN+U (U = 1 eV on Np)", "before_relaxation": {"source": "a calculated one from the Alexandria database", "space_group": "P2_1/c", "cell": {"a": 5.978, "b": 6.111, "c": 10.41, "beta": 124.99}, "sites": [["Sr", "4e", 0.2604, 0.0435, 0.7493], ["Y", "2a", 0, 0, 0], ["Np", "2d", 0.5, 0, 0.5], ["O", "4e", 0.1592, 0.0371, 0.2576], ["O", "4e", 0.2624, 0.6973, 0.0499], ["O", "4e", 0.3581, 0.2126, 0.0551]]}}, "values": {"formation_energy_eV_per_atom": -3.482, "energy_above_hull_meV_per_atom": 0, "band_gap_eV": 1.77, "gap_is_direct": true, "least_direct_gap_eV": 1.77, "density_g_per_cm3": 6.5, "volume_Å3_per_atom": 15.26, "magnetic_order": "antiferromagnetic", "kind_of_order_is_decided_in_this_method": false, "net_moment_μB_per_formula_unit": 0.0, "band_gap_with_spin_orbit_eV": 1.57, "dimensions_of_bonding": 3, "is_polar": false, "nearest_neighbours_Å": {"Np–O": 2.14, "Y–O": 2.26, "Sr–O": 2.49}, "neighbours": {"Sr": "8 O at 2.49 to 3.03 Å [2 more O at 3.55 to 3.58 Å]", "Y": "6 O at 2.26 Å [YO₆ octahedron]", "Np": "6 O (2 at 2.14 and 4 at 2.16 Å) [NpO₆ octahedron]", "O1": "1 Np at 2.16 Å, 1 Y at 2.26 Å and 2 Sr at 2.49 and 2.62 Å", "O2": "1 Np at 2.14 Å, 1 Y at 2.26 Å and 3 Sr (1 at 2.52, 1 at 2.87 and 1 at 2.99 Å)", "O3": "1 Np at 2.16 Å, 1 Y at 2.26 Å and 3 Sr (1 at 2.53, 1 at 2.82 and 1 at 3.03 Å)"}, "shortest_distances_of_other_pairs_Å": {"Sr–Y": 3.48, "Sr–Np": 3.48}, "lowest_mixture_of_other_formulas": [{"formula": "Sr3NpO6", "space_group": "R-3", "share_of_atoms": 0.5, "formation_energy_eV_per_atom": -3.249, "structure_is_from": "Alexandria"}, {"formula": "Y2O3", "space_group": "Ia-3", "share_of_atoms": 0.25, "formation_energy_eV_per_atom": -3.96, "structure_is_from": "the Materials Project"}, {"formula": "Sr2NpO4", "space_group": "Pbam", "share_of_atoms": 0.175, "formation_energy_eV_per_atom": -3.36, "structure_is_from": "OQMD"}, {"formula": "NpO2", "space_group": "Fm-3m", "share_of_atoms": 0.075, "formation_energy_eV_per_atom": -3.662, "structure_is_from": "the Materials Project"}], "energy_above_that_mixture_meV_per_atom": -4}, "notes_on_the_results": {"notes": ["The lowest orders that were compared lie within 1 meV per magnetic atom of each other, so in this method the crystal would order only below about 10 K, if at all, unless other pairs of spins couple more strongly.", "Through its 8 O, Sr shares faces with 1 Y and 1 Np, edges with 4 Sr, 2 Y and 2 Np, and corners with 6 Sr, 1 Y and 1 Np. Through its 6 O, Y shares faces with 2 Sr, edges with 4 Sr, and corners with 2 Sr and 6 Np. Through its 6 O, Np shares faces with 2 Sr, edges with 4 Sr, and corners with 2 Sr and 6 Y.", "The relaxed crystal is itself among the listed phases, one from Alexandria.", "The magnetic order is undecided, since the lowest states are too close to rank with confidence.", "The gap depends on the order: in r²SCAN+U and on the same k-points, another state, with a net moment of 2.0 μB per formula unit, has a gap that is 0.15 eV narrower.", "Occupations of the f shells' natural orbitals, out of 1 for each spin, with U = 1 eV on Np: Np, majority 1.00, 0.99, 0.29, 0.28, 0.19, 0.10, 0.09 and minority 0.18 × 2, 0.17, 0.08 × 2, 0.06, 0.00. These 5f orbitals are found without spin–orbit coupling, which would mix them, so the real states are combinations of them.", "The electrons with a U may settle in several states, and this is the lowest that a search found in this cell.", "Its band edges weren't searched for again with spin–orbit coupling, so its gap with that may be too wide."]}, "run_times": {"relaxation_and_ground_state": ["The learned potential PET-OMat, first guess at the structure, which DFT may not use (20 atoms): 10 s on 4 vCPUs (AMD EPYC).", "r²SCAN+U single point, 6 runs (20 atoms): from 17 s (36 k-points, light settings) to 1.8 min (36 k-points, spin-polarised) on 4 vCPUs (Intel Xeon), summing to 5.2 min.", "r²SCAN+U single point, 13 runs (spin-polarised): from 15 s (20 atoms, 36 k-points, light settings) to 1.7 min (40 atoms, 72 k-points) on 16 vCPUs (Intel Xeon), summing to 9.5 min.", "r²SCAN+U search for the lowest filling of the orbitals, 2 runs (spin-polarised, light settings): 52 s (20 atoms, 8 k-points) and 53 s (40 atoms, 9 k-points) on 4 vCPUs (Intel Xeon).", "r²SCAN+U relaxation (20 atoms, 36 k-points, spin-polarised, 8 steps): 81 s on 16 vCPUs (AMD EPYC).", "r²SCAN+U single point with band energies, 3 runs (40 atoms, spin-polarised): from 40 s (12 k-points, bands at 12 k-points) to 76 s (72 k-points, bands at 56 k-points) on 16 vCPUs, summing to 2.8 min.", "r²SCAN+U+SOC single point with band energies (40 atoms, 12 k-points, bands at 12 k-points): 9.1 min on 16 vCPUs (Intel Xeon).", "Together these used 6.5 vCPU-hours."]}}